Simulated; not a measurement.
{"material": "amorphous SiO₂/largely crystalline HfO₂ with an oxide layer of 50% Mg and 50% Sr, at 10.9×10¹⁴ cations/cm²", "family": "thinner and thicker dipole layers between amorphous silica and largely crystalline hafnia", "design": {"dopant": "Mg", "codopant": "Sr", "share": 50, "cations": 12}, "added_cations_1e14_per_cm2": {"Mg": 5.44, "Sr": 5.44}, "method": "Learned potentials made this structure. NEP89 quenched the two films, and PET-MAD relaxed them, and then, with every mass set to 25 u, melted the middle of the stack at 5000 K, held it at 3200 K for 4.5 ps, cooled it to 1400 K in 9 ps and then to 100 K, and relaxed it. r²SCAN at 500 eV (PAW, Γ point, dipole correction) then relaxed it for up to 12 steps, towards 0.12 eV/Å. Atoms tagged 0 stayed where the potentials put them, and those tagged 2 moved as one body. The undoped stacks' and crystalline oxides' values were calculated beforehand in the DFT code, with the same PAW files. A threshold shift is the vacuum step of a blank, which is the same stack with a layer of HfO₂, less this stack's. The blank's layer has as many cations as this one. What HSE06 adds to the blank is taken from a blank with eight. No cell was tested for whether bonds still join the silica to the hafnia.", "check_against_measurements": "At this dose the method failed its check. With La, Al and Y, mean shifts from the blank were 0.37 V off, where predicting no shift gives 0.29, though the three came out in the measured order. From the stack with no layer, which wasn't the check's zero, they were 0.20 V off. The measured values were interpolated or scaled from other doses, and the other elements and quantities are unchecked at this one. Measured with Mg alone, in other stacks: −0.2 V (Ritzenthaler et al., ICICDT 2015) and −0.5 V (Sato et al., VLSI Symposium 2008), both at unknown doses. Measured with Sr alone, in other stacks: the most negative of five caps of unknown dose (Kirsch et al., Applied Physics Letters, 2008), whose shifts were 0.25 to 0.6 V in size (Sivasubramani et al., VLSI Symposium 2007).", "limits": "There is no silicon channel, gate metal or fixed charge, and the layer was put at the interface by hand. The potentials have no explicit long-range electrostatics. PET-MAD's energies favour large dipoles more than r²SCAN's do, so it probably exaggerates differences between layers. The slab's free faces can set its gap. The melt's height is fixed by an assumed volume for each oxide, which the added thickness mostly repeats.", "note": "This is one small glass. Its step scatters from glass to glass by 0.6 to 1.2 V, depending on the layer, so only the mean of many is a prediction. A state's shares are as the DFT code divides it among the atoms, and another division would give other shares.", "zero_of_the_shifts": "The blank only adds HfO₂ to HfO₂, which should shift nothing, yet its vacuum step lies 0.41 ± 0.05 V from that of the stack with no layer, for an unknown cause. So the zero of these shifts is unsure by about that much, and those from the blank were mostly more negative than the measured ones.", "threshold_shift_of_all_cells_V": {"mean": -1.234, "standard_error": 0.091, "cells": 128, "mean_from_the_stack_with_no_layer": -0.824}, "r2SCAN": {"vacuum_step_hafnia_less_silica_eV": 0.391, "slab_gap_eV": 3.642, "highest_filled_state_shares": {"Si": 0.0, "O": 0.94, "Hf": 0.05, "Sr": 0.0, "Mg": 0.0}, "lowest_empty_state_shares": {"Si": 0.2, "O": 0.68, "Hf": 0.0, "Sr": 0.09, "Mg": 0.02}, "threshold_shift_V": -1.436, "largest_force_left_eV_per_angstrom": 0.1, "dopants": {"Mg": {"effective_coordination_number": 4.58, "oxygen_bond_angstrom": 2.029, "share_of_its_oxygens_on_Si": 0.65, "share_of_its_oxygens_on_Hf": 0.42}, "Sr": {"effective_coordination_number": 5.83, "oxygen_bond_angstrom": 2.593, "share_of_its_oxygens_on_Si": 0.64, "share_of_its_oxygens_on_Hf": 0.55}}, "Si_O_Si_bridges": 37, "oxygens_on_one_Si": 22, "O_O_bonds": 0}, "structure_from_the_learned_potentials": {"cell_angstrom": [10.5, 10.5, 30.0], "elements": "Si O O Si Si Si Si O O Si Si O Si O O O O O O Si O O Si O O O O Si O Si O Si O O O O O O Si O O O Si O Si O Si Si O Si O Si Si O O Si O O O O O O O Si O Si O O O O O O O O O Hf Hf Hf O O O Hf O Hf O Hf O Hf Hf Hf O O O Hf O O Hf Hf O O Hf Hf O O O Hf O O Hf O O Hf O O O O O Hf Hf O O Hf O O Hf O O Hf Hf O O O O O O O O O O O Hf O O O Sr O O Sr O Sr O Mg O Mg O O Sr Mg Sr O Sr O Mg O O O Mg Mg", "tags": "000110000011010101110110011001011111011101001111100011011110010010101010121212222212222122112112112121211122111211212122112212222111211211211122111111111111111111111111", "positions_angstrom": [[0.76, 0.581, 6.05], [4.452, 4.374, 8.216], [8.65, 3.185, 6.939], [10.387, 2.86, 14.823], [9.173, 4.414, 10.732], [4.683, 7.5, 6.749], [5.706, 1.906, 6.142], [0.191, 9.733, 6.757], [2.17, 0.05, 5.398], [8.631, 1.666, 6.35], [7.525, 7.068, 10.885], [3.945, 7.838, 10.58], [9.533, 9.768, 7.899], [8.419, 10.499, 11.66], [4.379, 6.017, 6.137], [8.59, 2.999, 11.115], [1.183, 1.844, 6.975], [2.257, 10.466, 10.328], [0.876, 3.784, 13.896], [0.846, 5.126, 12.9], [5.341, 3.475, 5.878], [5.513, 9.838, 9.386], [5.835, 2.324, 14.362], [3.704, 10.429, 7.653], [3.813, 7.754, 8.105], [8.137, 8.274, 20.544], [10.471, 4.873, 11.554], [9.352, 4.511, 7.543], [2.787, 3.875, 6.239], [2.308, 8.718, 15.477], [4.206, 8.718, 5.759], [9.619, 9.015, 17.898], [10.279, 10.007, 9.307], [1.364, 9.95, 15.005], [0.288, 6.361, 13.764], [4.506, 10.044, 11.747], [7.197, 1.58, 5.6], [4.678, 6.042, 16.391], [3.249, 4.331, 9.364], [9.24, 3.842, 15.427], [8.646, 0.603, 7.592], [3.959, 3.948, 10.726], [1.56, 3.396, 7.187], [2.054, 3.38, 8.732], [2.962, 7.344, 9.395], [6.667, 2.211, 12.978], [9.263, 9.251, 12.075], [3.39, 0.688, 11.224], [1.55, 8.115, 9.47], [7.62, 7.162, 7.898], [9.89, 1.242, 5.357], [4.726, 0.668, 8.683], [5.135, 8.925, 10.695], [2.901, 1.597, 12.391], [8.622, 8.436, 7.895], [1.015, 9.459, 10.169], [7.016, 6.972, 9.359], [4.249, 1.464, 10.001], [0.778, 2.314, 16.089], [9.582, 4.357, 9.139], [0.354, 4.46, 6.908], [0.435, 9.198, 11.663], [4.675, 0.869, 5.423], [4.265, 4.461, 6.592], [6.289, 8.038, 11.511], [3.661, 10.243, 6.027], [2.586, 5.803, 9.427], [8.454, 5.859, 7.314], [3.711, 9.213, 16.133], [5.608, 1.663, 7.76], [7.867, 5.469, 11.131], [6.298, 7.531, 7.011], [2.704, 5.017, 19.494], [6.493, 1.599, 24.641], [5.013, 3.498, 18.969], [5.055, 1.598, 23.115], [6.092, 1.748, 19.603], [10.311, 5.093, 23.111], [6.168, 10.347, 22.828], [8.938, 5.092, 24.579], [3.642, 6.853, 22.636], [10.305, 1.597, 23.112], [9.628, 3.14, 18.398], [5.053, 8.599, 23.121], [3.64, 10.351, 22.633], [7.641, 10.346, 24.213], [8.9, 3.338, 22.628], [3.368, 6.765, 20.408], [7.643, 6.846, 24.213], [7.644, 3.343, 24.211], [9.941, 7.467, 18.43], [2.752, 8.027, 14.042], [3.682, 8.603, 24.593], [1.491, 3.389, 17.733], [10.471, 5.007, 21.021], [8.894, 6.848, 22.628], [6.378, 8.818, 19.821], [6.5, 5.089, 19.437], [1.241, 8.598, 24.64], [1.452, 7.151, 20.198], [2.391, 6.848, 24.218], [9.81, 6.931, 20.456], [6.176, 3.346, 22.82], [6.083, 7.029, 18.819], [0.004, 10.062, 18.8], [3.545, 3.456, 20.387], [0.927, 3.345, 22.82], [6.499, 5.094, 24.641], [9.3, 3.494, 20.355], [6.393, 8.577, 15.968], [6.483, 3.231, 15.542], [2.392, 3.345, 24.214], [2.14, 2.354, 19.454], [10.438, 8.847, 21.099], [0.92, 6.847, 22.827], [4.777, 8.435, 20.951], [0.918, 10.349, 22.827], [8.114, 2.935, 16.874], [2.388, 10.349, 24.217], [8.934, 8.598, 24.583], [4.405, 3.072, 14.051], [4.893, 7.787, 17.218], [3.684, 1.598, 24.589], [3.649, 3.344, 22.632], [6.904, 10.376, 16.712], [6.168, 6.848, 22.829], [1.247, 5.095, 24.64], [10.305, 8.598, 23.113], [5.06, 5.095, 23.116], [8.335, 5.484, 19.988], [7.308, 3.163, 20.211], [5.521, 9.781, 18.258], [8.89, 10.348, 22.626], [5.612, 0.791, 15.039], [9.977, 1.562, 20.92], [6.494, 8.597, 24.643], [7.125, 0.248, 20.408], [7.057, 4.543, 17.621], [1.241, 1.601, 24.642], [4.573, 1.64, 20.893], [9.108, 10.23, 20.424], [3.193, 3.372, 16.741], [3.687, 5.096, 24.585], [8.934, 1.592, 24.586], [6.216, 3.121, 10.775], [8.84, 7.875, 11.254], [9.478, 8.998, 13.638], [2.947, 1.397, 15.188], [1.582, 7.583, 16.347], [9.648, 6.422, 15.986], [9.546, 8.932, 16.322], [9.892, 10.401, 15.057], [4.893, 5.205, 20.943], [5.117, 4.095, 16.82], [3.409, 7.644, 18.605], [6.643, 1.672, 17.718], [2.675, 5.536, 15.213], [1.547, 6.825, 18.174], [2.145, 10.402, 20.368], [0.977, 5.18, 17.203], [5.116, 9.01, 13.994], [8.454, 1.012, 16.096], [8.512, 1.686, 12.544], [9.897, 1.627, 13.915], [2.413, 5.236, 12.653], [8.109, 9.557, 18.341], [3.294, 3.527, 12.506], [0.86, 8.222, 13.408]]}, "structure_after_r2SCAN": {"cell_angstrom": [10.5, 10.5, 30.0], "elements": "Si O O Si Si Si Si O O Si Si O Si O O O O O O Si O O Si O O O O Si O Si O Si O O O O O O Si O O O Si O Si O Si Si O Si O Si Si O O Si O O O O O O O Si O Si O O O O O O O O O Hf Hf Hf O O O Hf O Hf O Hf O Hf Hf Hf O O O Hf O O Hf Hf O O Hf Hf O O O Hf O O Hf O O Hf O O O O O Hf Hf O O Hf O O Hf O O Hf Hf O O O O O O O O O O O Hf O O O Sr O O Sr O Sr O Mg O Mg O O Sr Mg Sr O Sr O Mg O O O Mg Mg", "tags": "000110000011010101110110011001011111011101001111100011011110010010101010121212222212222122112112112121211122111211212122112212222111211211211122111111111111111111111111", "positions_angstrom": [[0.76, 0.581, 6.05], [4.452, 4.374, 8.216], [8.65, 3.185, 6.939], [10.221, 3.024, 14.954], [9.133, 4.442, 10.742], [4.683, 7.5, 6.749], [5.706, 1.906, 6.142], [0.191, 9.733, 6.757], [2.17, 0.05, 5.398], [8.631, 1.666, 6.35], [7.489, 7.104, 10.904], [3.894, 7.865, 10.58], [9.533, 9.768, 7.899], [8.332, 10.577, 11.703], [4.379, 6.017, 6.137], [8.53, 3.036, 11.134], [1.183, 1.844, 6.975], [2.215, 10.461, 10.336], [0.709, 3.931, 14.003], [0.726, 5.247, 12.975], [5.341, 3.475, 5.878], [5.493, 9.844, 9.403], [5.707, 2.49, 14.464], [3.704, 10.429, 7.653], [3.813, 7.754, 8.105], [7.922, 8.603, 20.68], [10.387, 4.947, 11.604], [9.352, 4.511, 7.543], [2.787, 3.875, 6.239], [2.18, 8.892, 15.558], [4.206, 8.718, 5.759], [9.409, 9.279, 18.039], [10.249, 10.013, 9.316], [1.221, 10.082, 15.004], [0.185, 6.51, 13.813], [4.457, 10.075, 11.755], [7.197, 1.58, 5.6], [4.498, 6.268, 16.533], [3.234, 4.348, 9.355], [9.072, 4.011, 15.546], [8.646, 0.603, 7.592], [3.881, 3.982, 10.749], [1.56, 3.396, 7.187], [2.054, 3.38, 8.732], [2.928, 7.366, 9.386], [6.634, 2.331, 13.138], [9.176, 9.329, 12.126], [3.342, 0.718, 11.212], [1.506, 8.121, 9.502], [7.62, 7.162, 7.898], [9.89, 1.242, 5.357], [4.726, 0.668, 8.683], [5.086, 8.945, 10.719], [2.84, 1.646, 12.354], [8.622, 8.436, 7.895], [0.963, 9.465, 10.21], [7.032, 7.0, 9.362], [4.21, 1.473, 9.981], [0.615, 2.484, 16.22], [9.582, 4.357, 9.139], [0.354, 4.46, 6.908], [0.352, 9.262, 11.701], [4.675, 0.869, 5.423], [4.265, 4.461, 6.592], [6.229, 8.037, 11.507], [3.661, 10.243, 6.027], [2.565, 5.819, 9.379], [8.454, 5.859, 7.314], [3.545, 9.467, 16.214], [5.608, 1.663, 7.76], [7.823, 5.504, 11.139], [6.298, 7.531, 7.011], [2.472, 5.352, 19.649], [6.239, 1.955, 24.798], [4.785, 3.813, 19.101], [4.801, 1.954, 23.272], [5.866, 2.079, 19.747], [10.057, 5.449, 23.268], [5.913, 10.702, 22.986], [8.684, 5.448, 24.736], [3.388, 7.209, 22.793], [10.051, 1.953, 23.27], [9.438, 3.435, 18.535], [4.799, 8.955, 23.278], [3.386, 10.707, 22.79], [7.386, 10.702, 24.37], [8.646, 3.693, 22.785], [3.161, 7.1, 20.566], [7.389, 7.201, 24.371], [7.39, 3.698, 24.368], [9.753, 7.737, 18.582], [2.665, 8.156, 14.154], [3.428, 8.959, 24.75], [1.292, 3.614, 17.848], [10.252, 5.344, 21.171], [8.639, 7.203, 22.786], [6.158, 9.119, 19.951], [6.293, 5.386, 19.563], [0.987, 8.954, 24.798], [1.26, 7.52, 20.356], [2.136, 7.203, 24.375], [9.598, 7.263, 20.616], [5.922, 3.702, 22.977], [5.898, 7.315, 18.945], [-0.253, 10.361, 18.941], [3.319, 3.798, 20.541], [0.673, 3.701, 22.977], [6.245, 5.449, 24.798], [9.086, 3.828, 20.504], [6.209, 8.811, 16.086], [6.29, 3.439, 15.644], [2.138, 3.701, 24.372], [1.949, 2.666, 19.584], [10.205, 9.186, 21.254], [0.666, 7.203, 22.984], [4.55, 8.778, 21.09], [0.664, 10.704, 22.984], [7.92, 3.162, 17.019], [2.134, 10.704, 24.374], [8.68, 8.953, 24.741], [4.281, 3.178, 14.048], [4.712, 8.024, 17.353], [3.429, 1.954, 24.747], [3.395, 3.7, 22.789], [6.683, 10.626, 16.852], [5.914, 7.204, 22.987], [0.993, 5.451, 24.798], [10.05, 8.954, 23.27], [4.806, 5.451, 23.274], [8.11, 5.796, 20.144], [7.101, 3.462, 20.351], [5.291, 10.019, 18.358], [8.636, 10.704, 22.784], [5.441, 0.976, 15.146], [9.747, 1.899, 21.073], [6.24, 8.952, 24.801], [6.895, 0.547, 20.488], [6.869, 4.777, 17.76], [0.987, 1.957, 24.799], [4.368, 2.001, 21.055], [8.878, 10.563, 20.59], [3.004, 3.591, 16.836], [3.433, 5.452, 24.743], [8.68, 1.948, 24.743], [6.129, 3.19, 10.983], [8.774, 7.94, 11.308], [9.363, 9.121, 13.7], [2.829, 1.56, 15.355], [1.453, 7.772, 16.445], [9.523, 6.661, 16.111], [9.443, 9.156, 16.46], [9.74, 10.575, 15.172], [4.679, 5.536, 21.079], [4.942, 4.315, 16.984], [3.227, 7.908, 18.723], [6.409, 1.935, 17.849], [2.521, 5.707, 15.326], [1.383, 7.059, 18.32], [1.892, 10.702, 20.592], [0.807, 5.408, 17.308], [4.987, 9.171, 14.105], [8.264, 1.23, 16.242], [8.45, 1.765, 12.624], [9.761, 1.776, 14.045], [2.297, 5.32, 12.72], [7.874, 9.776, 18.417], [3.136, 3.594, 12.53], [0.766, 8.389, 13.519]]}, "run_times": ["melt and quench of 2 cells with the learned potential PET-MAD, 64 runs (168 atoms): 3,238 to 5,884 s each on 4 vCPUs (AMD EPYC, Intel Xeon).", "r²SCAN relaxation, 128 runs (168 atoms): 125 to 979 s each on 16 vCPUs (AMD EPYC, Intel Xeon).", "HSE06 single point, 4 runs (168 atoms): 448 to 914 s each on 16 vCPUs (AMD EPYC, Intel Xeon)."]}